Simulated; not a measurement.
{"formula": "Sr2BiAuO6", "space_group": "C2/m", "property": "large polarons", "method": {"name": "r²SCAN, by Fröhlich's model and Feynman's solution of it, from the band masses, the Born charges and the vibrations at Γ", "program": "dft", "known_error": "In our tests on six simple semiconductors and halides, the electrons' coupling lay within 20% of the value that follows from measurements in five (listed by Devreese, arXiv:cond-mat/0004497) and was half of it in CuCl (whose measured phonon we took from memory), and holes, edges of d or f bands and compounds of Pb, Bi or Po weren't tested."}, "notes": ["Spin–orbit coupling is left out. Where an edge is made of the levels of Bi or Au, other than s levels, it can change that carrier's mass severalfold, and the other values change with the mass.", "Masses are in electron masses, at the polar phonons' energy from each band edge, and α is the Fröhlich coupling. The model leaves out short-range forces, which can trap a carrier whatever its α.", "Here k is in the reciprocal vectors of the cell that is given.", "The remaining notes are on the crystal's structure and ground state.", "In our tests on compounds of Rh, Ir, Pd, Pt or Au with oxygen or a halogen, the gap in r²SCAN was typically 30 to 50% narrower than HSE06's, which may itself be too wide."], "caution": "Some of these results are doubtful; see the notes after them.", "structure": {"cell": {"a": 11.363, "b": 5.587, "c": 5.153, "beta": 112.33}, "sites": [["Sr", "4i", 0.2609, 0, 0.7898], ["Bi", "2a", 0, 0, 0], ["Au", "2d", 0, 0.5, 0.5], ["O", "4i", 0.1846, 0, 0.2775], ["O", "8j", 0.0786, 0.2607, 0.8018]], "relaxed_in": "r²SCAN", "starting_structure": "a calculated one from the Alexandria database"}, "values": {"electron_frohlich_coupling": null, "electron_polaron_binding_meV": null, "electron_polaron_mass_m_e": null, "hole_frohlich_coupling": 5.0, "hole_polaron_binding_meV": 235, "hole_polaron_mass_m_e": null, "mean_longitudinal_polar_phonon_meV": 43}, "ground_state": {"method": "r²SCAN", "program": "dft", "energy_above_hull_meV_per_atom": 38, "magnetic_order": "none"}, "notes_on_the_results": {"notes": ["ε∞ is 4.95 and ε₀ is 15.3, and 1/ε∞ − 1/ε₀, as a mean over directions, is 0.132. The longitudinal polar modes that screen most lie between 14 and 84 meV. One mean stands for them only roughly.", "Electrons, at Γ: the conductivity mass is 0.71, and α uses ⟨√m⟩² = 0.73. Summed over the polar modes, α is 2.06, and with a mean phonon of 44 meV the length √(ħ/2mω) is 10.9 Å. The polaron is bound by 92.6 meV, and its mass is 1.1. None of these numbers for the electrons counts as a value, since in r²SCAN another valley at a point near k = (0, 0.39, 0.5), or a flat stretch of the band, lies within 0.05 eV of their edge, and the model leaves that out.", "Holes, at the zone-boundary point k = (0.5, 0.5, −0.5): the conductivity mass is 3.3, and α uses ⟨√m⟩² = 4.4. Summed over the polar modes, α is 5.00, and with a mean phonon of 44 meV the length √(ħ/2mω) is 4.5 Å. The polaron is bound by 235 meV, and its mass is 77. With the band's anisotropy, the coupling is taken to add to the polaron's mass as α = 7.62 would in a round band. By direction and band, the masses run from about 1.5 to 67 or more, so one mass stands for them only roughly. The polaron's mass counts as no value, since at so strong a coupling it rises steeply with any error in α, and the carrier may trap itself."]}, "run_times": {"this_property": ["r²SCAN DFPT Γ-point phonons, permittivity and Born charges with their ground state (10 atoms, 120 k-points, further k-points of its own for the field's response): 27 s on 16 vCPUs (AMD EPYC).", "r²SCAN single point with band energies, 3 runs (10 atoms, 60 k-points): from 8 s (bands at 17 k-points) to 15 s (bands at 105 k-points) on 4 vCPUs (AMD EPYC), summing to 32 s.", "r²SCAN single point with band energies (10 atoms, 60 k-points, bands at 189 k-points): 7 s on 16 vCPUs (AMD EPYC).", "Together these used 11 vCPU-minutes."]}}